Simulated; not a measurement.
{"formula": "SrCaPtAg", "space_group": "Amm2", "property": "relaxed structure and formation energy", "method": {"name": "r²SCAN", "program": "our DFT code", "known_error": "On alloys and other crystals with few anions or none in our tests, it missed measured formation enthalpies by 0.05 eV per atom and volumes by 1.5% on average. Its competing phases and elements may have used any of our builds. Put on one zero, their energies agreed within 0.13 meV per atom in nine of ten, but about one magnetic run in fifty ended in another state."}, "notes": ["A learned potential took the relaxation's first steps, and DFT finished it. No distortion of lower symmetry was looked for, except any that an order of spins or orbitals brings, so the crystal may be unstable against one.", "The values with spin–orbit coupling rest on a further run, with no atom moved. All the others leave it out. In our tests on six compounds, our DFT code and VASP differed by 0.01 eV per atom on average in the coupling's effect on the formation energy.", "The hull is built from a list of measured and predicted phases of these elements, in the same method. Most of those were relaxed by a learned potential and then loosely by DFT, which in a few left the potential's cell as it was.", "In our tests the cohesive energies of 22 transition metals missed by 0.4 eV per atom on average, and a compound carries its elements' errors in proportion.", "The states at the Fermi level are averaged over about 0.1 eV.", "The formation energy is relative to fcc Sr (ferromagnetic in r²SCAN, unlike the real metal; the moments lower that metal by about 8 meV per Sr atom), fcc Ca, fcc Pt and fcc Ag.", "Our list of phases has no other structure of this formula, so none was compared."], "structure": {"cell": {"a": 4.521, "b": 4.176, "c": 11.224}, "sites": [["Sr", "2a", 0, 0, 0], ["Ca", "2b", 0.5, 0, 0.281], ["Pt", "2a", 0, 0, 0.7221], ["Ag", "2b", 0.5, 0, 0.576]], "relaxed_in": "r²SCAN", "before_relaxation": {"source": "a calculated one from the Alexandria database", "space_group": "Amm2", "cell": {"a": 4.593, "b": 4.154, "c": 11.283}, "sites": [["Sr", "2a", 0, 0, 0], ["Ca", "2b", 0.5, 0, 0.2805], ["Pt", "2a", 0, 0, 0.7226], ["Ag", "2b", 0.5, 0, 0.5737]]}}, "values": {"formation_energy_eV_per_atom": -0.612, "energy_above_hull_meV_per_atom": 47, "cohesive_energy_eV_per_atom": 3.72, "band_gap_eV": 0.0, "states_at_fermi_level_per_eV_per_atom": 0.38, "unenhanced_sommerfeld_coefficient_mJ_per_K2_per_mol_of_atoms": 0.9, "density_g_per_cm3": 6.75, "volume_Å3_per_atom": 26.49, "magnetic_order": "none", "formation_energy_with_spin_orbit_eV_per_atom": -0.58, "band_gap_with_spin_orbit_eV": 0.0, "states_at_fermi_level_with_spin_orbit_per_eV_per_atom": 0.4, "dimensions_of_bonding": 3, "is_polar": true, "nearest_neighbours_Å": {"Pt–Ag": 2.79, "Ca–Ag": 3.11, "Sr–Pt": 3.12}, "neighbours": {"Sr": "3 Pt (1 at 3.12 and 2 at 3.25 Å), 4 Ag at 3.19 Å and 6 Ca (2 at 3.88 and 4 at 3.94 Å)", "Ca": "3 Ag (2 at 3.11 and 1 at 3.31 Å), 4 Pt at 3.15 Å and 6 Sr (2 at 3.88 and 4 at 3.94 Å)", "Pt": "2 Ag at 2.79 Å (108° apart), 3 Sr (1 at 3.12 and 2 at 3.25 Å) and 4 Ca at 3.15 Å", "Ag": "2 Pt at 2.79 Å (108° apart), 3 Ca (2 at 3.11 and 1 at 3.31 Å) and 4 Sr at 3.19 Å"}, "lowest_mixture_of_other_formulas": [{"formula": "Sr2Ca3Pt4", "space_group": "P2_1/c", "share_of_atoms": 0.375, "formation_energy_eV_per_atom": -0.931, "structure_is_from": "Alexandria"}, {"formula": "SrAg2", "space_group": "Imma", "share_of_atoms": 0.25, "formation_energy_eV_per_atom": -0.287, "structure_is_from": "the Materials Project"}, {"formula": "Ca3Pt2", "space_group": "R-3", "share_of_atoms": 0.208, "formation_energy_eV_per_atom": -0.911, "structure_is_from": "the Materials Project"}, {"formula": "SrAg", "space_group": "Pnma", "share_of_atoms": 0.167, "formation_energy_eV_per_atom": -0.289, "structure_is_from": "the Materials Project"}], "energy_above_that_mixture_meV_per_atom": 47}, "notes_on_the_results": {"notes": ["No lower state came from starting with parallel spins."]}, "run_times": {"relaxation_and_ground_state": ["The learned potential PET-MAD, first guess at the structure, which DFT may not use (4 atoms): 12 s on 4 vCPUs (AMD EPYC).", "Our DFT code, r²SCAN single point, 4 runs (4 atoms): from 9 s (320 k-points, light settings) to 15 s (320 k-points, spin-polarised, light settings) on 4 vCPUs (AMD EPYC), summing to 51 s.", "Our DFT code, r²SCAN relaxation (4 atoms, 420 k-points, 4 steps): 18 s on 4 vCPUs (AMD EPYC).", "Our DFT code, r²SCAN relaxation (4 atoms, 1,944 k-points, 5 steps): 28 s on 16 vCPUs (AMD EPYC).", "Our DFT code, r²SCAN single point with band energies (4 atoms, 400 k-points, bands at 351 k-points): 27 s on 4 vCPUs (AMD EPYC).", "Our DFT code, r²SCAN single point with density of states (4 atoms, 1,500 k-points): 45 s on 4 vCPUs (AMD EPYC).", "Our DFT code, r²SCAN+SOC single point with density of states (4 atoms, 1,500 k-points): 33 s on 16 vCPUs (AMD EPYC).", "Together these used 26 vCPU-minutes."]}}